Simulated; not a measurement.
{"formula": "CaBi6O4(PO4)4", "space_group": "P-1", "property": "large polarons", "method": {"name": "r²SCAN, by Fröhlich's model and Feynman's solution of it, from the band masses, the Born charges and the vibrations at Γ", "program": "dft", "known_error": "In our tests on six simple semiconductors and halides, the electrons' coupling lay within 20% of the value that follows from measurements in five (listed by Devreese, arXiv:cond-mat/0004497) and was half of it in CuCl (whose measured phonon we took from memory), and holes, edges of d or f bands and compounds of Pb, Bi or Po weren't tested."}, "notes": ["Spin–orbit coupling is left out. Where an edge is made of the levels of Bi, other than s levels, it can change that carrier's mass severalfold, and the other values change with the mass.", "Masses are in electron masses, at the polar phonons' energy from each band edge, and α is the Fröhlich coupling. The model leaves out short-range forces, which can trap a carrier whatever its α.", "Here k is in the reciprocal vectors of the cell that is given.", "The remaining notes are on the crystal's structure and ground state.", "With spin–orbit coupling a gap in r²SCAN is usually too narrow, so it needn't be nearer the real one than the gap without."], "caution": "Some of these results are doubtful; see the notes after them.", "structure": {"cell": {"a": 6.913, "b": 7.587, "c": 9.232, "alpha": 107.04, "beta": 93.77, "gamma": 112.47}, "sites": [["Ca", "1a", 0, 0, 0], ["Bi", "2i", 0.1895, 0.6973, 0.6748], ["Bi", "2i", 0.3372, 0.1327, 0.5123], ["Bi", "2i", 0.4315, 0.788, 0.0823], ["P", "2i", 0.0513, 0.2665, 0.7621], ["P", "2i", 0.3391, 0.3893, 0.2522], ["O", "2i", 0.0542, 0.7967, 0.4095], ["O", "2i", 0.1104, 0.8298, 0.146], ["O", "2i", 0.1205, 0.2432, 0.2692], ["O", "2i", 0.1491, 0.5008, 0.834], ["O", "2i", 0.225, 0.1846, 0.7603], ["O", "2i", 0.3192, 0.9079, 0.9015], ["O", "2i", 0.3446, 0.3136, 0.0794], ["O", "2i", 0.3589, 0.6086, 0.3078], ["O", "2i", 0.4472, 0.9713, 0.6349], ["O", "2i", 0.4798, 0.6212, 0.6483]], "relaxed_in": "r²SCAN", "starting_structure": "a measured one from the Crystallography Open Database"}, "values": {"electron_frohlich_coupling": 5.28, "electron_polaron_binding_meV": 283, "electron_polaron_mass_m_e": null, "hole_frohlich_coupling": null, "hole_polaron_binding_meV": null, "hole_polaron_mass_m_e": null, "mean_longitudinal_polar_phonon_meV": 49}, "ground_state": {"method": "r²SCAN", "program": "dft", "energy_above_hull_meV_per_atom": 0, "magnetic_order": "none"}, "notes_on_the_results": {"notes": ["ε∞ is 4.18 and ε₀ is 29.8, and 1/ε∞ − 1/ε₀, as a mean over directions, is 0.204. The longitudinal polar modes that screen most lie between 21 and 135 meV. One mean stands for them only roughly.", "Electrons, at a point near k = (−0.25, 0.15, 0.05): the conductivity mass is 1.5, and α uses ⟨√m⟩² = 2.2. Summed over the polar modes, α is 5.28, and with a mean phonon of 49 meV the length √(ħ/2mω) is 5.9 Å. The polaron is bound by 283 meV, and its mass is 26. With the band's anisotropy, the coupling is taken to add to the polaron's mass as α = 7.19 would in a round band. By direction and band, the masses run from about 0.68 to 12 or more, so one mass stands for them only roughly. The polaron's mass counts as no value, since at so strong a coupling it rises steeply with any error in α, and the carrier may trap itself.", "Holes, at a point near k = (0.14, −0.51, 0.03): the conductivity mass is 2.2, and α uses ⟨√m⟩² = 2.8. Summed over the polar modes, α is 6.01, and with a mean phonon of 49 meV the length √(ħ/2mω) is 5.2 Å. The polaron is bound by 331 meV, and its mass is 40. With the band's anisotropy, the coupling is taken to add to the polaron's mass as α = 7.30 would in a round band. By direction and band, the masses run from about 1.1 to 8.5 or more, so one mass stands for them only roughly. The polaron's binding and mass are unsure, since so strongly coupled a carrier may well trap itself and hop, which a large polaron's model doesn't describe. None of these numbers for the holes counts as a value, since in r²SCAN another valley at a point near k = (0.35, 0.2, −0.28), or a flat stretch of the band, lies within 0.05 eV of their edge, and the model leaves that out.", "The remaining notes are on the crystal's structure and ground state.", "Without spin–orbit coupling, a wide gap in r²SCAN of an oxide of Bi is typically within about 10% of the measured edge of absorption."]}, "run_times": {"this_property": ["r²SCAN DFPT Γ-point phonons, permittivity and Born charges with their ground state (31 atoms, 24 k-points, further k-points of its own for the field's response): 1.9 min on 16 vCPUs (AMD EPYC).", "r²SCAN single point with band energies, 7 runs (31 atoms, 24 k-points): from 6 s (bands at 1 k-point) to 59 s (bands at 393 k-points) on 16 vCPUs (AMD EPYC), summing to 2.8 min.", "Together these used 77 vCPU-minutes."]}}